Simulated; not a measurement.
{"formula": "Y3Zn3Ge", "space_group": "Imm2", "property": "altermagnetism and spin splitting", "method": {"name": "r²SCAN", "program": "dft", "known_error": "Its classing of a given order agreed with a second analysis for all 137 antiferromagnets in our tests, so it is as sure as the calculated order and structure."}, "notes": ["The remaining notes are on the crystal's structure and ground state.", "r²SCAN can give a metal moments that are too large, or that the real one lacks, and can choose the wrong order."], "caution": "The crystal's structure or ground state is in some doubt; see the notes after the results.", "structure": {"cell": {"a": 4.025, "b": 4.125, "c": 18.788}, "sites": [["Y", "2a", 0, 0, 0], ["Y", "2a", 0, 0, 0.375], ["Y", "2b", 0, 0.5, 0.1799], ["Zn", "2a", 0, 0, 0.5437], ["Zn", "2a", 0, 0, 0.8261], ["Zn", "2b", 0, 0.5, 0.7516], ["Ge", "2b", 0, 0.5, 0.6213]], "relaxed_in": "r²SCAN", "starting_structure": "a calculated one from the Alexandria database"}, "values": {"is_altermagnet": false, "largest_spin_moment_within_a_sphere_μB": 0.14}, "ground_state": {"method": "r²SCAN", "program": "dft", "energy_above_hull_meV_per_atom": 98, "magnetic_order": "antiferromagnetic", "kind_of_order_is_decided_in_this_method": false}, "notes_on_the_results": {"notes": ["In the calculated order, spins are parallel out to 6.92 Å, and opposed in all of the Y1–Y2 pairs at 7.05 Å and in none of the Y1–Y1 pairs at 8.05 Å. An element's sites are numbered as they come in the structure. The real crystal's pattern can be another.", "It isn't an altermagnet, since a translation takes one spin's atoms to the other's, which makes the two spins' bands the same at every k-point. None of the orders that were searched is one.", "The remaining notes are on the crystal's structure and ground state.", "The magnetic order is undecided, since the lowest states are too close to rank with confidence."]}}